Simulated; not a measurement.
{"formula": "Sn2MoO6", "space_group": "P321", "property": "refractive index and optical absorption", "method": {"name": "r²SCAN+U by independent particles, moved to HSE06's gap, without excitons, local fields, phonons or spin–orbit coupling", "program": "dft", "known_error": "We have no test on magnets, and in our tests on 54 other crystals with direct gaps over 1.2 eV, it missed the refractive index measured below the gap by 3% on average."}, "notes": ["In a magnet one shift for all transitions is crude, and those within an ion's own shell, which colour many such crystals, are missing.", "Spin–orbit coupling, which is left out, may change the gap and this spectrum.", "The onsets share the error of HSE06's gap. In our one test on a magnet of a 4d or 5d metal HSE06's gap was about 2 eV wider than the measured one, and in 44 magnetic insulators of 3d metals it missed by 0.7 eV on average.", "The remaining notes are on the crystal's structure and ground state.", "The gap in r²SCAN+U may be too narrow, but a U on Mo or W can also open a gap in a crystal that is really a metal.", "r²SCAN+U can choose the wrong magnetic order, or give one to a crystal that really has none."], "caution": "Some of these results are doubtful; see the notes after them.", "values": {"refractive_index_at_long_wavelengths": 2.21, "electronic_permittivity": 4.9, "refractive_index_at_589_nm": 2.31, "refractive_index_at_589_nm_by_polarisation": {"across c": 2.35, "along c": 2.21}, "birefringence_at_long_wavelengths": 0.138, "birefringence_at_589_nm": 0.14, "abbe_number": null, "onset_of_direct_absorption_at_1_per_μm_eV": 1.81, "onset_above_band_gap_eV": 0.34, "onset_of_direct_absorption_at_10_per_μm_eV": 3.43, "direct_absorption_at_589_nm_per_μm": 1.7, "efficiency_of_an_ideal_solar_cell_0.5_μm_thick_by_direct_absorption_percent": 15.4}, "structure": {"cell": {"a": 8.951, "c": 4.589}, "sites": [["Sn", "3e", 0.3575, 0, 0], ["Sn", "3f", 0.6921, 0, 0.5], ["Mo", "1a", 0, 0, 0], ["Mo", "2d", "1/3", "2/3", 0.496], ["O", "6g", 0.0998, 0.2216, 0.2317], ["O", "6g", 0.1127, 0.5729, 0.2588], ["O", "6g", 0.2173, 0.4452, 0.7332]], "relaxed_in": "r²SCAN+U (U = 2.7 eV on Mo)", "starting_structure": "a calculated one from the Alexandria database"}, "ground_state": {"method": "r²SCAN+U", "program": "dft", "energy_above_hull_meV_per_atom": 88, "magnetic_order": "antiferromagnetic"}, "notes_on_the_results": {"notes": ["Every transition is moved up by 0.13 eV, which makes the least direct gap 1.64 eV, as in HSE06. The band gap in HSE06 is 1.47 eV, and without phonons nothing is absorbed between the two.", "The transition across r²SCAN+U's least direct gap is forbidden or nearly so: its Kane energy 2|p|²/m is under 0.01 eV. The first transition at that point whose mean Kane energy is 1 eV or more lies 1.99 eV higher.", "Some polarisation reaches 1 per μm at 1.79 eV, and at 1.89 eV all of them do, a spread of 0.10 eV. By axis, it is first reached at 1.79 eV across c and 1.89 eV along c. In between, the strongest absorption falls back to 0.77 per μm, at 1.87 eV.", "Up to 9 eV, the mean ε₂, smoothed, has peaks of 0.36 at 2.0 eV, 3.0 at 4.5 eV and 4.9 at 8.5 eV.", "Light of 589 nm lies above the direct gap, so the index there is the real part of a complex one, which we haven't tested and which can change fast with the wavelength. The mean index doesn't rise from 656 nm to 486, where it is 2.37 and 2.36, so it has no Abbe number.", "Sunlight (AM1.5G) offers 29.9 mA/cm² above the band gap of 1.47 eV, of which a film 500 nm thick on a mirror, with no reflection at its front, absorbs 14.4 by direct transitions. With only the radiative loss of a perfect absorber with that gap, a film's efficiency would be 15.4%.", "HSE06 can hold up moments and open a false gap in a compound of a 4d or 5d metal that is really a metal, as many ruthenates and molybdates are.", "The remaining notes are on the crystal's structure and ground state.", "Another structure of this formula, one from Alexandria in space group P4_2/mnm, lies 71 meV per atom below the crystal."]}, "run_times": {"this_property": ["HSE06 single point with band energies, 2 runs (54 atoms, 18 k-points, bands at 3 k-points, spin-polarised): 11 to 17 min each on 32 vCPUs (AMD EPYC).", "PBEsol+U single point, 2 runs (54 atoms, 9 k-points, spin-polarised): 22 to 26 s each on 4 vCPUs (AMD EPYC).", "PBEsol+U search for the lowest filling of the orbitals (54 atoms, 9 k-points, spin-polarised, light settings): 1.9 min on 16 vCPUs (AMD EPYC).", "r²SCAN+U single point with independent-particle optics, 2 runs (54 atoms, 72 k-points, spin-polarised): 91 s (1 k-point for the optics, 103 empty bands) and 52 min (174 empty bands) on 16 vCPUs (AMD EPYC).", "Together these used 30 vCPU-hours."]}}